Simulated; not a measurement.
{"title": "First ligand exchange, on hydroxylated β-Ga₂O₃(010), with 5.8 terminal OH and 5.8 bridging OH per nm²: Zr(NMe₂)₄ binds at O–H and loses NMe₂ as HNMe₂", "sort": "first ligand exchange", "process": "Steps of this sort occur in a precursor's half-cycle of atomic layer deposition. These molecules and this surface are one of many combinations that were calculated for comparison, and need not be a working process.", "equation": "O–H* + Zr(NMe₂)₄ → O–Zr(NMe₂)₃* + HNMe₂", "notation": "A star marks what is bound to the surface. NMe₂ is dimethylamido.", "surface": "hydroxylated β-Ga₂O₃(010), with 5.8 terminal OH and 5.8 bridging OH per nm²", "molecules": ["Zr(NMe₂)₄, tetrakis(dimethylamido)zirconium (TDMAZ)", "HNMe₂, dimethylamine"], "series": [{"series": "on several surfaces: Zr(NMe₂)₄ binds at X–H and loses NMe₂ as HNMe₂", "what_changes": "the surface", "here": "hydroxylated β-Ga₂O₃(010), with 5.8 terminal OH and 5.8 bridging OH per nm²"}, {"series": "on hydroxylated β-Ga₂O₃(010), with 5.8 terminal OH and 5.8 bridging OH per nm²: M(NMe₂)₄ binds at O–H and loses NMe₂ as HNMe₂", "what_changes": "the central atom M", "here": "Zr"}, {"series": "on hydroxylated β-Ga₂O₃(010), with 5.8 terminal OH and 5.8 bridging OH per nm²: ZrL₄ binds at O–H and loses L as HL", "what_changes": "the ligand L", "here": "NMe₂"}, {"series": "on hydroxylated β-Ga₂O₃(010), with 5.8 terminal OH and 5.8 bridging OH per nm²: a precursor of Zr binds at O–H and loses NMe₂ as HNMe₂", "what_changes": "the rest of the precursor", "here": "Zr(NMe₂)₄"}], "method": {"slab": "The slab was cut from the bulk crystal, with 6 planes, of which the lowest 2 are held. Water was split on it, at places that were sought with the learned potential PET-MAD and ranked in r²SCAN+rVV10. Its back has the same ending, which is held too. The cell has r²SCAN+rVV10's own lattice constants. For this record DFT relaxed all but the 64 held atoms of the slab's 168 (Ga₄₈H₃₂O₈₈), in a periodic cell of 11.59 by 12.21 Å at 104° (1.37 nm²) that is 30 Å high.", "dft": "Plane-wave PAW DFT in our DFT code, with a cutoff of 540 eV (around which the plane waves fade out), the Γ point alone, Gaussian smearing of 0.01 eV and a dipole correction. Each gas is one molecule in a box, at the same cutoff. Structures were converged on r²SCAN+rVV10's own forces, to 0.03 eV/Å unless a doubt says otherwise, by our optimiser, in which a learned potential only chooses the next point. Each energy is then a single point with a search for lower electronic states, magnetic ones included. The values in HSE06-D3(BJ), rev-vdW-DF2, RPBE and ωB97M-V are such single points on r²SCAN+rVV10's structures, and not those methods' own minima or saddles. RPBE has no dispersion term, so can put a state that dispersion binds, as it does a large adsorbed molecule, far too high.", "search": "Paths were searched with the potential PET-MAD (PET-MAD-S 1.6, learned from r²SCAN without spin), with D3(BJ) added. From 32 choices of reacting atoms it relaxed 224 poses with the bonds half made, tried to climb from 32 of them to saddles, and drove the bonds from 20 other starts, and found 45 paths, repeats included. The choices were of these sorts: at an OH bonded to one Ga, with that group's own hydrogen; at an OH bonded to one Ga, with the proton of a neighbour, an OH bonded to one Ga; at an OH bonded to one Ga, with the proton of a neighbour, an OH bonded to two Ga; at an OH bonded to two Ga, with that group's own hydrogen, from a start that also touches an OH bonded to one Ga; at an OH bonded to one Ga, with that group's own hydrogen, from a start that also touches an OH bonded to two Ga. A second learned potential made 192 further searches for saddles and relaxed 200 poses of the adsorbed gas. The path that is given began as the second potential's proposal. 2 of the lowest paths were then tried in DFT. The record gives one that runs downhill from the gas if there is one, and otherwise the lowest, preferring those without side reactions. Each saddle has a negative curvature in DFT, and was followed down on both sides. A lower path, or another reaction altogether, may exist. Any barrier between the gas and the path's start wasn't searched for in DFT.", "zero_point_terms": "They are harmonic, from the vibrations of 22 atoms at and around the reacting bonds, with all the others held. Each is for r²SCAN+rVV10's own states, and needn't suit a method whose value is between others. None is given for a value whose free molecule isn't wholly among those atoms.", "warnings": "The optimiser's points go through the program's interface for dynamics, which can warn of a trajectory's energy whenever the search jumps to an unrelated structure. A real change of electronic state at a given structure shows against its single point, and is then listed as a doubt."}, "known_errors": ["This sort of step missed our check against measurements. Against 4 measured apparent activation energies, of silanes with silica's OH and of water with Al–CH₃, with zero-point terms added, r²SCAN+rVV10 was off by 0.27 eV on average (31% of their mean size), and too low in 2. On the same structures the error was 0.26 eV (30%) in HSE06-D3(BJ), 0.28 eV (33%) in rev-vdW-DF2, 0.48 eV (56%) in RPBE. Of 5 differences over 0.3 eV between those cases, r²SCAN+rVV10 had the right sign in 3, and was off by 0.45 eV (55%) on average. One reference was measured in supercritical CO₂, and one is our slope through two measured rates. No barrier of a metal precursor, or on a nitride, was checked. As a rough test of energies, one molecule's ligand exchanges in r²SCAN+rVV10 released this share of a whole cycle's measured heat, which includes the film's condensation: 72% for Al₂O₃.", "In 97 random steps of this kind, searched with one potential, a second search with twice the tries found a path more than 0.1 eV lower, or one with no barrier, in 16, where barriers averaged 0.9 eV. Three slower ones hadn't ended, and neither search can find a mechanism that wasn't among its routes.", "On our structures, mostly of non-metals, VASP's single points repeated 133 of r²SCAN+rVV10's barriers to 0.008 eV on average (1% of their mean size), and 159 reaction energies to 0.012 eV (1%). A finer k-mesh moved such values by under 0.01 eV on average (under 1%), and by 0.17 eV at most.", "Energies are electronic ones, extrapolated to no smearing, with no zero-point, thermal or entropy terms and no spin–orbit coupling. They hold for this slab and coverage, and the slab's size wasn't varied for this case."], "doubts": ["Some of these results are doubtful; see the notes after them."], "reacting_bonds": {"site_and_mechanism": "at an OH bonded to one Ga, with that group's own hydrogen, from a start that also touches an OH bonded to two Ga (as the search began, since a pair that it drew together doesn't meet on the path)", "bonds_to_form": ["H162–N171", "Zr169–O156"], "bonds_to_break": ["O156–H162"], "pairs_that_the_search_drew_together": ["Zr169–O138"], "bonds_free_to_break_or_stay": ["Zr169–N171"]}, "outcome": "One saddle was found on the path. The path's largest rise is from the path's end to the products apart.", "values": [{"quantity": "barrier, with further reactions", "definition": "The energy of the saddle less that of the path's start. It isn't that of the equation as written, since other bonds have changed too (in the path's start, Ga126–N198 and O154–Zr169 formed, and Zr169–N198 parted).", "eV": {"r²SCAN+rVV10": 0.18, "HSE06-D3(BJ)": 0.15, "rev-vdW-DF2": 0.18, "RPBE": 0.27, "ωB97M-V": 0.19}, "agreement": "The slab's 4 methods with dispersion span 0.04 eV, or 22% of r²SCAN+rVV10's value.", "zero_point_term_to_add_eV": {"r²SCAN+rVV10": -0.03}}, {"quantity": "saddle's energy from the gas", "definition": "The energy of the saddle less that of the reactants apart. It's negative where the saddle lies below the gas's level.", "eV": {"r²SCAN+rVV10": -1.77, "HSE06-D3(BJ)": -1.65, "rev-vdW-DF2": -1.42, "RPBE": 1.02, "ωB97M-V": -1.83}, "agreement": "The slab's 4 methods with dispersion agree on the sign, and span 0.41 eV, or 23% of r²SCAN+rVV10's value. RPBE, without dispersion, has the opposite sign to r²SCAN+rVV10."}, {"quantity": "reverse barrier, with further reactions", "definition": "The energy of the saddle less that of the path's end. It isn't that of the equation as written, since other bonds have changed too (in the path's end, Ga126–N198 and O154–Zr169 formed, and Zr169–N198 parted).", "eV": {"r²SCAN+rVV10": 0.91, "HSE06-D3(BJ)": 0.92, "rev-vdW-DF2": 0.89, "RPBE": 0.92, "ωB97M-V": 0.99}, "agreement": "The slab's 4 methods with dispersion span 0.10 eV, or 11% of r²SCAN+rVV10's value.", "zero_point_term_to_add_eV": {"r²SCAN+rVV10": -0.14}}, {"quantity": "largest rise, with further reactions", "definition": "Each method's own largest rise from one state to a later one, between the reactants and the products, among the states that it calculated. In r²SCAN+rVV10 it's from the path's end to the products apart. It isn't that of the equation as written, since other bonds have changed too (in the surface after the step, Ga126–N198 and O154–Zr169 formed, and Zr169–N198 parted; in the path's end, Ga126–N198 and O154–Zr169 formed, and Zr169–N198 parted).", "eV": {"r²SCAN+rVV10": 0.97, "HSE06-D3(BJ)": 0.86, "rev-vdW-DF2": 0.84, "RPBE": 1.02, "ωB97M-V": 1.0}, "agreement": "The slab's 4 methods with dispersion span 0.16 eV, or 16% of r²SCAN+rVV10's value.", "zero_point_term_to_add_eV": {"r²SCAN+rVV10": -0.07}}, {"quantity": "reaction energy, with further reactions", "definition": "The energy of the products apart less that of the reactants apart. It's negative where the step releases energy. The surface after was relaxed from this path's end, and may not be in its lowest form. It isn't that of the equation as written, since other bonds have changed too (in the surface after the step, Ga126–N198 and O154–Zr169 formed, and Zr169–N198 parted).", "eV": {"r²SCAN+rVV10": -1.72, "HSE06-D3(BJ)": -1.71, "rev-vdW-DF2": -1.47, "RPBE": -0.09, "ωB97M-V": -1.82}, "agreement": "The slab's 4 methods with dispersion agree on the sign, and span 0.35 eV, or 20% of r²SCAN+rVV10's value. RPBE, without dispersion, has the same sign as r²SCAN+rVV10."}, {"quantity": "reaction energy to the lowest product found", "definition": "The same equation's energy, to the lowest product of a separate search over sites and conformers, which a learned potential proposed and DFT relaxed. No path to that product was calculated. This case's series take this value. Its route or site, before it relaxed: at an OH bonded to two Ga, with that group's own hydrogen, from a start that also touches an OH bonded to one Ga. In it O138 is bonded to Ga118, Ga126 and Zr169; O156 is bonded to H162, Ga128 and Zr169; Zr169 is bonded to N198, N189, O156, O138, O154, N180 and O136.", "eV": {"r²SCAN+rVV10": -2.47, "HSE06-D3(BJ)": -2.39, "rev-vdW-DF2": -1.99, "RPBE": 0.07, "ωB97M-V": -2.63}, "agreement": "The slab's 4 methods with dispersion agree on the sign, and span 0.64 eV, or 26% of r²SCAN+rVV10's value. RPBE, without dispersion, has the opposite sign to r²SCAN+rVV10."}, {"quantity": "reaction energy before anything leaves, with further reactions", "definition": "The energy of the path's end less that of the reactants apart. It isn't that of the equation as written, since other bonds have changed too (in the path's end, Ga126–N198 and O154–Zr169 formed, and Zr169–N198 parted).", "eV": {"r²SCAN+rVV10": -2.69, "HSE06-D3(BJ)": -2.57, "rev-vdW-DF2": -2.3, "RPBE": 0.1, "ωB97M-V": -2.82}, "agreement": "The slab's 4 methods with dispersion agree on the sign, and span 0.52 eV, or 19% of r²SCAN+rVV10's value. RPBE, without dispersion, has the opposite sign to r²SCAN+rVV10."}, {"quantity": "desorption energy of what leaves, with further reactions", "definition": "The energy of the products apart less that of the path's end. It includes the surface's relaxation afterwards, and no barrier to it was searched for. It isn't that of the equation as written, since other bonds have changed too (in the surface after the step, Ga126–N198 and O154–Zr169 formed, and Zr169–N198 parted; in the path's end, Ga126–N198 and O154–Zr169 formed, and Zr169–N198 parted).", "eV": {"r²SCAN+rVV10": 0.97, "HSE06-D3(BJ)": 0.86, "rev-vdW-DF2": 0.84, "RPBE": -0.19, "ωB97M-V": 1.0}, "agreement": "The slab's 4 methods with dispersion agree on the sign, and span 0.16 eV, or 16% of r²SCAN+rVV10's value. RPBE, without dispersion, has the opposite sign to r²SCAN+rVV10.", "zero_point_term_to_add_eV": {"r²SCAN+rVV10": -0.07}}], "notes": ["No rate is given, since the barrier or the vibrations that were calculated don't support one."], "states": {"about": "All of these are r²SCAN+rVV10's, unless a key names another method. An atom's number is its place in the cell, and a bonded neighbour is any atom within about 1.3 times the sum of the covalent radii, which at a saddle can be a mere contact. Energies count from the surface before the step, with any arriving gas far away. An imaginary wavenumber is from DFT's curvature along a direction that the optimiser's model gave, so its size is a lower limit. Stiff vibrations are the harmonic ones above 1300 cm⁻¹, of the atoms around the reacting bonds alone. A slab's gap and edges are those of the whole thin slab at its k-points, surface states and underside included, so they aren't the material's own. Where a molecule has no bound empty level, its LUMO is a state of its box. The dipole is the whole cell's, and is positive where its positive end is on top.", "in_order": [{"state": "the surface before the step", "is": "a minimum", "lengths_Å": {"O156–H162": 0.96}, "stiff_vibrations_per_cm": [2994, 3322, 3830], "bonded_neighbours_Å": {"O138": "H150 1.00, Ga118 1.88, Ga126 1.93", "O156": "H162 0.96, Ga128 1.86", "H162": "O156 0.96"}, "bader_charges_e": {"O138": -1.3, "O156": -1.25, "H162": 0.57}, "gap_eV": {"r²SCAN+rVV10": 3.46, "HSE06-D3(BJ)": 4.69}, "band_edges_from_the_vacuum_eV": {"r²SCAN+rVV10": {"highest_filled": -6.92, "lowest_empty": -3.46}, "HSE06-D3(BJ)": {"highest_filled": -7.78, "lowest_empty": -3.09}}, "dipole_e_Å": -0.04}, {"state": "the arriving gas", "is": "a molecule of ZrC₈H₂₄N₄", "lengths_Å": {"Zr169–N171": 2.06}, "bonded_neighbours_Å": {"Zr169": "N198 2.06, N180 2.06, N189 2.06, N171 2.06", "N171": "C172 1.44, C170 1.45, Zr169 2.06"}, "bader_charges_e": {"Zr169": 2.36, "N171": -1.26}, "homo_lumo_gap_eV": {"r²SCAN+rVV10": 4.14, "HSE06-D3(BJ)": 4.75}}, {"state": "the path's start", "is": "a minimum", "energy_eV": -1.96, "lengths_Å": {"H162–N171": 2.53, "Zr169–O156": 2.34, "O156–H162": 0.97, "Zr169–O138": 3.8, "Zr169–N171": 2.09}, "bonded_neighbours_Å": {"O138": "H150 0.99, Ga118 1.84, Ga126 1.96", "O156": "H162 0.97, Ga128 1.93, Zr169 2.34", "H162": "O156 0.97", "Zr169": "N189 2.07, N180 2.09, N171 2.09, N198 2.68, O154 2.26, O156 2.34", "N171": "C172 1.44, C170 1.45, Zr169 2.09"}, "bader_charges_e": {"O138": -1.3, "O156": -1.28, "H162": 0.59, "Zr169": 2.47, "N171": -1.24, "sum over the atoms from the gas": 0.2}, "gap_eV": {"r²SCAN+rVV10": 1.37, "HSE06-D3(BJ)": 2.3}, "dipole_e_Å": 0.06, "other_bonds_since_the_reactants": "Ga126–N198, H148–O154 and O154–Zr169 formed, and Ga126–O154, O136–H148 and Zr169–N198 parted"}, {"state": "the saddle", "is": "a saddle", "energy_eV": -1.77, "lengths_Å": {"H162–N171": 1.59, "Zr169–O156": 2.27, "O156–H162": 1.05, "Zr169–O138": 3.74, "Zr169–N171": 2.25}, "angles_deg": {"O156–H162–N171": 137, "Zr169–N171–H162": 73, "H162–O156–Zr169": 80, "N171–Zr169–O156": 66}, "imaginary_wavenumber_per_cm": 154, "bonded_neighbours_Å": {"O138": "H150 0.99, Ga118 1.83, Ga126 1.96", "O156": "H162 1.05, Ga128 1.87, Zr169 2.27", "H162": "O156 1.05, Zr169 2.34", "Zr169": "N189 2.06, N180 2.07, N171 2.25, N198 2.67, O154 2.15, O156 2.27, H162 2.34", "N171": "C172 1.45, C170 1.45, Zr169 2.25"}, "bader_charges_e": {"O138": -1.3, "O156": -1.33, "H162": 0.6, "Zr169": 2.5, "N171": -1.24}, "gap_eV": {"r²SCAN+rVV10": 1.43, "HSE06-D3(BJ)": 2.39}, "dipole_e_Å": 0.09, "other_bonds_since_the_reactants": "Ga126–N198 and O154–Zr169 formed, and Ga126–O154 and Zr169–N198 parted"}, {"state": "the path's end", "is": "a minimum", "energy_eV": -2.69, "lengths_Å": {"H162–N171": 1.02, "Zr169–O156": 2.03, "O156–H162": 2.08, "Zr169–O138": 3.69, "Zr169–N171": 2.54}, "bonded_neighbours_Å": {"O138": "H150 1.01, Ga118 1.83, Ga126 1.95", "O156": "Ga128 1.84, Zr169 2.03", "H162": "N171 1.02", "Zr169": "O156 2.03, O154 2.11, N180 2.07, N189 2.09, N171 2.54, N198 2.76, C190 2.87", "N171": "H162 1.02, C170 1.47, C172 1.47, Zr169 2.54"}, "bader_charges_e": {"O138": -1.31, "O156": -1.31, "H162": 0.4, "Zr169": 2.51, "N171": -1.1}, "gap_eV": {"r²SCAN+rVV10": 1.82, "HSE06-D3(BJ)": 2.76}, "dipole_e_Å": 0.26, "other_bonds_since_the_reactants": "Ga126–N198 and O154–Zr169 formed, and Ga126–O154 and Zr169–N198 parted"}, {"state": "the surface after the step", "is": "a minimum", "lengths_Å": {"Zr169–O156": 1.98, "Zr169–O138": 3.62}, "stiff_vibrations_per_cm": [2923, 3026], "bonded_neighbours_Å": {"O138": "H150 1.00, Ga118 1.83, Ga126 1.96", "O156": "Ga128 1.86, Zr169 1.98", "Zr169": "O156 1.98, O154 2.09, N189 2.05, N180 2.07, N198 2.64"}, "bader_charges_e": {"O138": -1.3, "O156": -1.28, "Zr169": 2.47}, "gap_eV": {"r²SCAN+rVV10": 1.55, "HSE06-D3(BJ)": 2.5}, "band_edges_from_the_vacuum_eV": {"r²SCAN+rVV10": {"highest_filled": -4.73, "lowest_empty": -3.18}, "HSE06-D3(BJ)": {"highest_filled": -5.33, "lowest_empty": -2.83}}, "dipole_e_Å": 0.15, "other_bonds_since_the_reactants": "Ga126–N198 and O154–Zr169 formed, and Ga126–O154 and Zr169–N198 parted"}, {"state": "the leaving gas", "is": "a molecule of C₂H₇N", "lengths_Å": {"H162–N171": 1.01}, "bonded_neighbours_Å": {"H162": "N171 1.01", "N171": "H162 1.01, C172 1.45, C170 1.45"}, "bader_charges_e": {"H162": 0.34, "N171": -1.03}, "homo_lumo_gap_eV": {"r²SCAN+rVV10": 5.15, "HSE06-D3(BJ)": 5.6}}]}, "structures": {"about": "Positions in Å of the reacting groups and the atoms that hold them, with the vacuum along +z. The slab is periodic in its plane, so two bonded atoms may be printed a cell apart. The minima and saddles are r²SCAN+rVV10's.", "the path's start": "Ga118 8.59 7.01 14.07; Ga126 8.94 4.04 15.65; Ga128 11.31 7.81 15.48; O138 8.62 5.98 15.58; H150 9.19 6.44 16.24; O154 11.96 5.28 17.87; O156 10.21 7.57 17.03; H162 9.66 8.33 17.27; Zr169 10.27 6.28 18.99; C170 8.36 8.08 20.52; N171 8.49 7.34 19.28; C172 7.37 7.63 18.42; H173 8.36 9.17 20.35; H174 7.43 7.83 21.05; H175 9.19 7.86 21.20; H176 7.24 8.72 18.26; H177 6.42 7.27 18.84; H178 7.49 7.16 17.44; C179 11.97 7.90 21.10; N180 11.79 7.52 19.72; C181 12.75 8.22 18.89; H182 11.76 8.97 21.27; H183 11.31 7.32 21.75; H184 13.01 7.72 21.43; H185 12.70 7.88 17.85; H186 13.78 8.05 19.24; H187 12.59 9.31 18.88; C188 9.00 4.91 21.59; N189 10.13 5.18 20.74; C190 11.31 4.50 21.22; H191 8.11 5.44 21.24; H192 9.19 5.23 22.63; H193 8.76 3.84 21.63; H194 12.18 4.72 20.59; H195 11.56 4.81 22.25; H196 11.18 3.41 21.24; C197 7.77 4.24 18.09; N198 9.17 4.27 17.61; C199 9.83 3.11 18.23; H200 7.18 5.04 17.62; H201 7.29 3.27 17.88; H202 7.74 4.39 19.17; H203 10.87 3.03 17.90; H204 9.84 3.23 19.32; H205 9.30 2.18 18.01", "the saddle": "Ga118 8.60 7.02 14.07; Ga126 8.93 4.04 15.65; Ga128 11.31 7.85 15.49; O138 8.65 5.98 15.58; H150 9.23 6.45 16.23; O154 11.90 5.17 17.87; O156 10.27 7.51 17.00; H162 9.65 8.09 17.62; Zr169 10.36 6.26 18.90; C170 8.78 8.84 19.99; N171 8.76 7.85 18.92; C172 7.42 7.74 18.38; H173 8.38 9.80 19.64; H174 8.17 8.54 20.86; H175 9.80 9.00 20.34; H176 7.00 8.74 18.14; H177 6.70 7.26 19.06; H178 7.43 7.16 17.45; C179 12.05 7.79 21.08; N180 11.88 7.42 19.69; C181 12.95 7.98 18.89; H182 12.08 8.89 21.21; H183 11.23 7.41 21.69; H184 13.00 7.40 21.49; H185 12.86 7.68 17.84; H186 13.94 7.65 19.25; H187 12.95 9.08 18.92; C188 8.54 5.61 21.48; N189 9.73 5.47 20.69; C190 10.71 4.63 21.34; H191 7.81 6.24 20.96; H192 8.75 6.07 22.46; H193 8.07 4.64 21.69; H194 11.62 4.53 20.73; H195 11.03 5.05 22.31; H196 10.33 3.61 21.53; C197 7.73 4.31 18.09; N198 9.13 4.28 17.61; C199 9.75 3.11 18.26; H200 7.17 5.10 17.60; H201 7.22 3.35 17.90; H202 7.70 4.47 19.17; H203 10.78 2.99 17.93; H204 9.76 3.24 19.34; H205 9.18 2.19 18.06", "the path's end": "Ga118 8.59 7.02 14.07; Ga126 8.95 4.08 15.65; Ga128 11.26 7.83 15.52; O138 8.64 6.01 15.59; H150 9.23 6.50 16.24; O154 12.07 5.31 17.95; O156 10.21 7.50 17.00; H162 9.24 8.78 18.30; Zr169 10.50 6.50 18.74; C170 8.64 9.08 20.22; N171 8.71 8.27 19.01; C172 7.38 8.03 18.43; H173 8.07 10.01 20.05; H174 8.14 8.52 21.02; H175 9.64 9.34 20.55; H176 6.82 8.96 18.28; H177 6.79 7.38 19.09; H178 7.50 7.52 17.47; C179 12.07 8.12 20.97; N180 11.89 7.78 19.58; C181 12.95 8.35 18.78; H182 12.11 9.21 21.12; H183 11.25 7.73 21.57; H184 13.01 7.71 21.38; H185 12.84 8.09 17.72; H186 13.94 7.99 19.11; H187 12.97 9.45 18.84; C188 8.50 5.81 21.32; N189 9.70 5.78 20.53; C190 10.74 5.02 21.19; H191 7.70 6.34 20.80; H192 8.67 6.31 22.29; H193 8.14 4.79 21.55; H194 11.66 4.98 20.59; H195 11.02 5.46 22.16; H196 10.44 3.98 21.38; C197 7.82 4.41 18.08; N198 9.21 4.35 17.58; C199 9.85 3.21 18.26; H200 7.28 5.23 17.61; H201 7.27 3.47 17.89; H202 7.82 4.57 19.17; H203 10.88 3.09 17.93; H204 9.85 3.38 19.34; H205 9.29 2.27 18.10"}, "notes_on_the_results": {"doubts": ["By the path's start, Ga126–N198 and O154–Zr169 formed, and O136–H148 and Zr169–N198 parted too. The equation doesn't show that, and the energies include it.", "In the surface after the step the gas's fragment has pulled O154 away from the atoms that held it. The equation doesn't show that, and the energies include it.", "One of the potential's lowest adsorbed complexes reacted as DFT relaxed it, by this step or another, so there may be a way with no barrier, or a deeper well before the saddle.", "This path's product lies 0.8 eV above the lowest that was found in r²SCAN+rVV10, so the rise to it is this path's alone, and the step's may be far lower."]}, "run_times": ["search for the step's paths with the learned potential PET-MAD and D3(BJ) (205 atoms): 8,962 s on 16 vCPUs (AMD EPYC).", "first guesses at the step's saddles with the learned potential PET-MAD and D3(BJ) (205 atoms): 1,340 s on 16 vCPUs (AMD EPYC).", "searches for saddles and their ends with a learned potential, and not DFT, 3 runs (205 atoms): 46 to 330 s each on one shared H100.", "turning groups about their bonds, with no energies: 4 s on 4 vCPUs (AMD EPYC).", "relaxations with a learned potential, and not DFT, 2 runs (195 to 205 atoms): 57 to 77 s each on one shared H100.", "checks of the proposed structures with the learned potential PET-MAD and D3(BJ), 2 runs (205 atoms): 96 to 874 s each on 8 vCPUs (AMD EPYC).", "r²SCAN+rVV10 relaxation in our DFT code, with the learned potential PET-MAD choosing the steps, 11 runs (168 to 205 atoms): 45 to 377 s each on 16 vCPUs (AMD EPYC, Intel Xeon).", "r²SCAN+rVV10 single point in our DFT code, with a search for lower electronic states, 14 runs (168 to 205 atoms): 86 to 635 s each on 16 vCPUs (AMD EPYC, Intel Xeon, Intel Xeon 6975P-C).", "r²SCAN+rVV10 relaxation of a molecule in our DFT code, with the learned potential PET-MAD choosing the steps (37 atoms): 56 s on 16 vCPUs (AMD EPYC).", "r²SCAN+rVV10 single point of a molecule in our DFT code, with a search for lower electronic states (37 atoms): 48 s on 16 vCPUs (AMD EPYC).", "r²SCAN+rVV10 search for saddles and their ends in our DFT code, with the learned potential PET-MAD choosing the steps (205 atoms): 4,026 s on 16 vCPUs (AMD EPYC).", "search for the lowest product with the learned potential PET-MAD and D3(BJ) (205 atoms): 1,550 s on 16 vCPUs (AMD EPYC).", "relaxations with the learned potential PET-MAD and D3(BJ) (195 atoms): 551 s on 16 vCPUs (AMD EPYC).", "r²SCAN+rVV10 relaxation of a molecule in our DFT code, with the learned potential PET-MAD choosing the steps, 2 runs (10 atoms): 17 to 20 s each on 8 vCPUs (AMD EPYC).", "r²SCAN+rVV10 single point of a molecule in our DFT code, with a search for lower electronic states, 2 runs (10 atoms): 19 to 22 s each on 8 vCPUs (AMD EPYC).", "rev-vdW-DF2 single point in our DFT code, with a search for lower electronic states, 2 runs (168 to 195 atoms): 69 to 118 s each on 16 vCPUs (AMD EPYC, Intel Xeon 6975P-C).", "RPBE single point in our DFT code, with a search for lower electronic states, 2 runs (168 to 195 atoms): 55 to 74 s each on 16 vCPUs (AMD EPYC).", "HSE06-D3(BJ) single point in our DFT code, with a search for lower electronic states (195 atoms): 23 s on one H100.", "ωB97M-V single point in our DFT code, with a search for lower electronic states (195 atoms): 49 s on one H100.", "rev-vdW-DF2 single point of a molecule in our DFT code, with a search for lower electronic states (37 atoms): 21 s on 16 vCPUs (AMD EPYC).", "RPBE single point of a molecule in our DFT code, with a search for lower electronic states (37 atoms): 14 s on 16 vCPUs (AMD EPYC).", "HSE06-D3(BJ) single point of a molecule in our DFT code, with a search for lower electronic states (37 atoms): 14 s on one H200.", "ωB97M-V single point of a molecule in our DFT code, with a search for lower electronic states (37 atoms): 23 s on one H200.", "rev-vdW-DF2 single point of a molecule in our DFT code, with a search for lower electronic states (10 atoms): 146 s on 8 vCPUs (Intel Xeon).", "RPBE single point of a molecule in our DFT code, with a search for lower electronic states (10 atoms): 13 s on 8 vCPUs (AMD EPYC 9755).", "HSE06-D3(BJ) single point of a molecule in our DFT code, with a search for lower electronic states (10 atoms): 27 s on 8 vCPUs (AMD EPYC 9755).", "ωB97M-V single point of a molecule in our DFT code, with a search for lower electronic states (10 atoms): 233 s on 8 vCPUs (Intel Xeon).", "HSE06-D3(BJ) single point in our DFT code, with a search for lower electronic states (168 atoms): 19 s on one H200.", "ωB97M-V single point in our DFT code, with a search for lower electronic states (168 atoms): 32 s on one H200.", "rev-vdW-DF2 single points on 4 structures in our DFT code, with a search for lower electronic states (205 atoms): 423 s on 16 vCPUs (AMD EPYC).", "RPBE single points on 4 structures in our DFT code, with a search for lower electronic states (205 atoms): 419 s on 16 vCPUs (Intel Xeon).", "HSE06-D3(BJ) single points on 4 structures in our DFT code, with a search for lower electronic states (205 atoms): 100 s on one H100.", "ωB97M-V single points on 4 structures in our DFT code, with a search for lower electronic states (205 atoms): 155 s on one H100.", "r²SCAN+rVV10 force constants by finite differences in our DFT code, 6 runs (37 to 205 atoms): 499 to 1,774 s each on 16 vCPUs (AMD EPYC, Intel Xeon).", "r²SCAN+rVV10 force constants by finite differences in our DFT code (10 atoms): 456 s on 8 vCPUs (Intel Xeon)."]}